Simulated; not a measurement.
{"formula": "BaMgSb2", "space_group": "P4/nmm", "property": "Mössbauer parameters", "of": {"nucleus": "121Sb"}, "method": {"name": "r²SCAN+rVV10", "program": "dft", "known_error": "These runs use's own PAW data, which differ from the ground state's."}, "notes": ["The parameters are for atoms at rest. Velocities are for the γ ray of 37.13 keV. The coupling is eQVzz, for the ground level's tabulated quadrupole moment Q of −543 mb (Stone, IAEA, INDC(NDS)-0833, 2021). A site's number counts its element's sites in the structure's order.", "Spin–orbit coupling is left out, which can move the gradients at and beside Sb. In our tests it moved some heavy elements' by next to nothing, and Bi's in Bi₂Se₃ by over half."], "caution": "The crystal's structure or ground state is in some doubt; see the notes after the results.", "values": {"sites": {"Sb1": {"isomer_shift_mm_per_s": -1.36, "quadrupole_coupling_mm_per_s": 25.0, "Vzz_1e21_V_per_m2": -57.0, "asymmetry": 0, "Vzz_axis": "along c"}, "Sb2": {"isomer_shift_mm_per_s": 1.13, "quadrupole_coupling_mm_per_s": -1.56, "Vzz_1e21_V_per_m2": 3.55, "asymmetry": 0, "Vzz_axis": "along c"}}, "mean_isomer_shift_mm_per_s": -0.12}, "structure": {"origin_choice": 2, "cell": {"a": 4.537, "c": 12.456}, "sites": [["Ba", "2c", 0.25, 0.25, 0.2772], ["Mg", "2a", 0.75, 0.25, 0], ["Sb", "2b", 0.75, 0.25, 0.5], ["Sb", "2c", 0.25, 0.25, 0.8592]], "relaxed_in": "r²SCAN+rVV10", "starting_structure": "a calculated one from the Alexandria database"}, "ground_state": {"method": "r²SCAN+rVV10", "program": "dft", "energy_above_hull_meV_per_atom": null, "magnetic_order": "none"}, "notes_on_the_results": {"notes": ["By Löwdin's projections in the DFT code, Sb1's valence shell holds 1.67 s and 3.41 p electrons, of which the p orbital along the axis of Vzz holds 1.49 electrons, and the two across it 0.96 each on average; Sb2's valence shell holds 1.66 s and 4.55 p electrons, of which the p orbital along the axis of Vzz holds 1.52 electrons, and the two across it 1.51 each on average. These counts move charge from anions to cations, so they compare only between sites with like neighbours, and to about 0.03 electron. In our tests such counts followed large changes of a gradient, but not always those of about 10%. In a few test crystals an s electron was worth about −19 mm/s of shift, and a p electron +1.", "The isomer shift is against InSb, from the density at the nucleus by a straight line that is fitted to the measured shifts of 16 sites. How well it ranks similar crystals hasn't been tested.", "The remaining notes are on the crystal's structure and ground state.", "The ground state's bands, in r²SCAN+rVV10, touch or overlap only slightly, and that functional can close a real gap.", "We don't give the energy above the hull, which is in doubt."]}, "run_times": {"this_property": ["r²SCAN+rVV10 single point with electric field gradients (8 atoms, 1,568 k-points): 47 s on 4 vCPUs (Intel Xeon).", "r²SCAN+rVV10 single point with electric field gradients on a coarser k-mesh as a check (8 atoms, 726 k-points): 84 s on 4 vCPUs (Intel Xeon).", "r²SCAN+rVV10 single point (8 atoms, 144 k-points): 26 s on 4 vCPUs (Intel Xeon).", "Together these used 10 vCPU-minutes."]}}